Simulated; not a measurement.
{"formula": "La5MgSn3", "space_group": "P6_3/mcm", "property": "plasma frequency and Fermi velocity", "method": {"name": "r²SCAN", "program": "The DFT code and BoltzTraP2 26.3.1", "known_error": "In our tests on 28 metals, its plasma frequencies missed the measured ones by 13% in the median and were mostly too high, most of all in the magnets Fe and FeSn, at 1.7 and 2.6 times the measured."}, "notes": ["BoltzTraP2 interpolated the bands from 1500 irreducible k-points. The sums over the Fermi surface are at 300 K, without spin–orbit coupling. The plasma frequency is Drude's, unscreened. All electrons are taken to have one mean free path λ, which isn't calculated. Correlations that make electrons heavier are left out.", "These are the figures of the magnetic order that is given, and can change much with that order.", "The remaining notes are on the crystal's structure and ground state.", "r²SCAN can give a metal moments that are too large, or that the real one lacks, and can choose the wrong order."], "values": {"plasma_frequency_eV": 2.04, "rms_fermi_velocity_1e5_m_per_s": 3.05, "resistivity_times_mean_free_path_1e-16_ohm_m2": 40.3, "lowest_plasma_frequency_eV": 1.46, "highest_plasma_frequency_eV": 2.86, "resistivity_times_mean_free_path_along_best_axis_1e-16_ohm_m2": 23.3, "resistivity_times_mean_free_path_along_worst_axis_1e-16_ohm_m2": 63.4, "spin_polarisation_of_current_percent": 68}, "structure": {"cell": {"a": 9.832, "c": 6.861}, "sites": [["La", "4d", "1/3", "2/3", 0], ["La", "6g", 0.2986, 0, 0.25], ["Mg", "2b", 0, 0, 0], ["Sn", "6g", 0.6395, 0, 0.25]], "relaxed_in": "r²SCAN", "starting_structure": "a calculated one from the Alexandria database"}, "ground_state": {"method": "r²SCAN", "program": "dft", "energy_above_hull_meV_per_atom": 35, "magnetic_order": "ferromagnetic"}, "notes_on_the_results": {"notes": ["The plasma frequency is 1.46 eV in the ab plane and 2.86 along c, with a root mean square of 2.04.", "The resistivity times λ is 63.4 × 10⁻¹⁶ Ω m² in the ab plane and 23.3 along c, with a harmonic mean of 40.3.", "The mean plasma frequency is 1.87 eV for the majority spin and 0.81 eV for the minority spin, which add in squares. In these sums the two spins have 0.39 and 0.16 states per eV and atom, with root-mean-square velocities of 3.32 and 2.25 × 10⁵ m/s. With one relaxation time, the current's spin polarisation is 68%, in favour of the majority spin."]}, "run_times": {"this_property": ["r²SCAN single point with band energies, 13 runs (18 atoms, 175 k-points, spin-polarised): from 44 s (bands at 20 k-points) to 3.3 min (bands at 500 k-points) on 16 vCPUs (AMD EPYC), summing to 31 min.", "BoltzTraP2, band interpolation and Boltzmann transport, 6 runs (18 atoms): from 4 s (22 bands, 20 irreducible k-points) to 34 s (24 bands, 1,500 irreducible k-points) on 4 vCPUs (AMD EPYC), summing to 61 s.", "Together these used 8.4 vCPU-hours."]}}